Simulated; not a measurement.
{"formula": "BaPt2", "space_group": "Fd-3m", "property": "phonon-limited electrical resistivity", "method": {"name": "Harmonic phonons and their coupling to the electrons by linear response in r²SCAN, without spin–orbit coupling, and then the Boltzmann equation, whose result our own script scales to the converged plasma energy", "program": "dft", "known_error": "In our tests it gave 0.35 to 1.6 times the measured resistivities of 37 compounds, and typically 0.85 times."}, "notes": ["The mesh of phonons stands for a supercell 11 Å wide. The electrons' smearing of 0.4 eV, with which the phonons were calculated, can hide a weak charge-density wave. For the sums over the Fermi surface, the phonons and their coupling were interpolated onto a much denser mesh.", "The wire is a square one along an edge of the cubic cell, whose walls scatter every electron diffusely. Wires in other directions may differ: in our two tests on cubic metals, they gave up to 7% more in NiAl, and about twice as much in ReO₃.", "Spin–orbit coupling is left out, which may matter with Pt.", "In our tests on 20 superconductors, λ in r²SCAN was typically 1.5 times the value inferred from experiment."], "caution": "Some of these results are doubtful; see the notes after them.", "values": {"resistivity_300K_microohm_cm": 29, "resistivity_rise_300K_percent_per_K": 0.34, "resistivity_77K_microohm_cm": 6.3, "resistivity_of_8nm_wire_along_best_of_three_axes_300K_microohm_cm": 60, "current_weighted_mean_free_path_300K_nm": 8.9, "drude_lifetime_300K_fs": 15, "electronic_thermal_conductivity_by_wiedemann_franz_300K_W_per_m_K": 25, "plasma_energy_eV": 3.4, "root_mean_square_fermi_speed_1e6_m_per_s": 0.46, "states_of_both_spins_at_fermi_level_per_eV_per_atom": 0.43, "electron_phonon_coupling_lambda": 0.34, "transport_electron_phonon_coupling": 0.31, "phonon_energy_below_which_half_of_the_transport_coupling_lies_meV": 10, "phonon_energy_below_which_half_of_the_resistivity_at_77K_lies_meV": 9.7}, "structure": {"origin_choice": 2, "cell": {"a": 7.99}, "sites": [["Ba", "8a", 0.125, 0.125, 0.125], ["Pt", "16d", 0.5, 0.5, 0.5]], "relaxed_in": "r²SCAN", "starting_structure": "a calculated one from the Materials Project"}, "ground_state": {"method": "r²SCAN", "program": "dft", "energy_above_hull_meV_per_atom": 0, "magnetic_order": "none"}, "notes_on_the_results": {"notes": ["The density of states is averaged over much less than 0.1 eV, and a mean over that range differs from it.", "In μΩ cm, the resistivity is 1207 times the transport coupling, λ_tr, over the square of the plasma energy in eV, times 0.99 for how fully 300 K excites the phonons, and times 0.90 for the rest: the current favours the states that scatter least, and the bands change within kT of the Fermi level. The rise with temperature and the value at 77 K are by Ziman's formula, which at 77 K lay 10 to 80% above the full Boltzmann equation in our tests.", "The mean free path isn't scaled to the converged plasma energy, and its convergence with the mesh for the Fermi surface wasn't checked. With an eighth of the points on the mesh for the Fermi surface, the resistivity comes out 2% lower, and the wire's differs by 7%. The full mesh's density of states is within 3% of the converged one. The phonons' own mesh wasn't refined."]}, "run_times": {"this_property": ["r²SCAN single point, 2 runs (6 atoms): 7 s (4×4×4 k-mesh) and 8 s (9×9×9 k-mesh) on 4 vCPUs (AMD EPYC).", "r²SCAN relaxation (6 atoms, 7×7×7 k-mesh, 2 steps): 7 s on 4 vCPUs (AMD EPYC).", "r²SCAN DFPT electron–phonon coupling with its ground state, Boltzmann resistivity and Eliashberg equations (6 atoms, 6×6×6 k-mesh, 2×2×2 q-mesh, 16×16×16 fine k- and q-mesh): 10 min on 16 vCPUs (AMD EPYC).", "Together these used 2.7 vCPU-hours."]}}